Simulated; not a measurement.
{"material": "amorphous Si₉₀Mg₁₀ oxynitride with 25% N", "nominal_atomic_percent": {"Mg": 3.72, "N": 15.7, "O": 47.11, "Si": 33.47}, "how_its_cells_were_made": "The learned potential PET-MAD-S 1.6 cooled 6 melts of about 102 atoms (starting temperature 3900 to 4400 K) at 86 to 97 K/ps, with its pressure corrected to DFT's, to 45% of their starting temperature, and then to 300 K in a few ps. VASP, in r²SCAN+rVV10 without spin, then relaxed each glass's atoms and volume at 0 K. Springs kept the hot anions from pairing. So fast a quench leaves more disorder than a real glass has, and the composition may really crystallise or unmix.", "cell": "Number 3 of 6. One cell's values scatter about the glass's.", "atoms_in_the_cell": {"Mg": 3, "N": 16, "O": 47, "Si": 34}, "structure": {"method": "A learned potential's quench, last relaxed in r²SCAN+rVV10 by our DFT code.", "cubic_cell_side_angstrom": 11.001, "positions_angstrom": {"Mg": [[4.77, 8.52, 5.77], [9.95, 0.41, 3.37], [5.82, 2.91, 9.88]], "N": [[1.48, 4.53, 7.55], [3.0, 5.12, 5.3], [5.65, 8.12, 7.6], [6.56, 1.41, 0.18], [0.6, 2.99, 0.15], [4.02, 5.78, 2.54], [8.0, 0.01, 3.89], [10.2, 8.2, 0.8], [2.06, 7.54, 1.03], [5.65, 1.96, 8.06], [5.64, 4.36, 6.65], [7.13, 2.69, 2.86], [5.27, 3.59, 0.91], [0.27, 9.83, 3.38], [1.51, 10.19, 7.35], [0.83, 4.14, 2.8]], "O": [[0.03, 6.95, 3.13], [6.75, 6.85, 0.89], [6.98, 2.09, 5.58], [0.24, 5.33, 5.16], [6.83, 8.66, 2.89], [2.95, 7.62, 3.63], [1.47, 7.34, 7.54], [7.2, 4.76, 9.88], [2.59, 11.0, 4.71], [8.43, 8.35, 7.28], [9.25, 2.29, 3.88], [9.31, 1.56, 10.42], [4.87, 6.61, 5.2], [2.7, 10.83, 2.26], [2.41, 1.33, 6.8], [3.76, 6.21, 7.72], [9.23, 4.87, 3.35], [1.31, 3.02, 5.18], [8.73, 5.74, 7.84], [2.98, 2.55, 2.99], [9.06, 8.5, 4.19], [9.63, 4.04, 9.66], [10.83, 1.02, 8.37], [2.93, 8.9, 5.95], [2.67, 4.46, 0.73], [3.59, 8.25, 9.54], [5.24, 6.38, 9.82], [10.2, 7.55, 9.07], [0.3, 8.27, 5.57], [2.0, 6.24, 9.73], [0.18, 5.64, 0.87], [0.78, 1.31, 3.27], [6.72, 9.05, 5.4], [1.11, 8.87, 9.95], [4.46, 10.71, 6.77], [5.25, 10.68, 9.43], [6.94, 10.55, 7.53], [9.67, 9.99, 9.77], [0.55, 0.41, 10.9], [7.88, 3.28, 7.75], [7.69, 7.35, 9.59], [5.02, 1.15, 2.29], [2.99, 1.66, 0.57], [2.18, 1.45, 9.24], [6.54, 9.55, 0.43], [9.17, 3.4, 1.24], [4.61, 8.27, 1.54]], "Si": [[1.99, 5.94, 8.13], [6.07, 2.24, 1.59], [6.44, 2.95, 6.93], [5.52, 0.33, 7.89], [1.46, 2.77, 3.62], [10.31, 0.44, 9.81], [7.64, 1.63, 4.2], [4.65, 7.37, 8.66], [3.63, 6.19, 4.17], [8.69, 3.43, 2.78], [6.96, 9.0, 7.08], [2.84, 10.76, 6.31], [1.41, 0.8, 7.95], [1.61, 1.64, 10.72], [1.47, 8.65, 6.65], [10.67, 8.48, 4.11], [1.6, 10.8, 3.47], [9.9, 3.0, 10.85], [0.33, 7.2, 1.37], [3.44, 1.25, 2.05], [10.79, 5.27, 3.63], [1.48, 4.48, 5.91], [10.51, 8.65, 10.25], [1.09, 4.33, 1.08], [8.39, 4.43, 8.7], [4.06, 4.47, 1.51], [6.76, 6.3, 10.35], [3.37, 7.38, 2.05], [7.68, 9.38, 4.08], [8.8, 7.25, 8.4], [2.22, 7.77, 10.29], [4.44, 5.36, 6.33], [6.23, 8.3, 1.45], [6.15, 10.92, 10.71]]}}, "density": {"method": "The volume that VASP's r²SCAN+rVV10 gave after the learned potential's quench.", "known_error": "It was 4% from the measured density (root mean square) in 45 oxide glasses and dense films.", "g_per_cm3": 2.5}, "thermal_conductivity": {"method": "Calculated by the harmonic theory of Allen and Feldman, in r²SCAN+rVV10 without spin, by our plane-wave PAW DFT code. That relaxed the cell's atoms again at its volume, to 0.003 eV/Å, and found its force constants by perturbation theory, at 500 eV and Γ. They were interpolated to 4×4×4 wavevectors, with the long-ranged forces of the Born charges. A mode's diffusivity sums its couplings to the others by the heat flux, and we gave that sum's delta function a Gaussian's standard deviation of 1.6 meV, which is four spacings of the lower half of the modes. The modes have Bose–Einstein statistics, and the structure is frozen at every temperature. Anharmonicity, the long free paths of sound waves, any electrons' heat and a film's interfaces are left out.", "known_error": "It usually reads low, and it failed its check on films. For about 55 bulk oxide glasses at room temperature, it gave a median 0.8 of the measured value, and 0.65 to 1.1 for eight in ten. About a quarter of those were measured as diffusivities, which we multiplied by our own heat capacities. For 19 oxide and nitride films the median was 0.8 too, but that range was 0.5 to 1.6, and it predicted the changes between one laboratory's films no better than assuming none. In–Zn and In–Ga–Zn oxides read 0.45 to 0.75, and no oxide of Hf or Zr could be checked. Other temperatures are nearly unchecked, and the cold values can be much lower still, as Si₃N₄'s was at 100 K.", "at_300_k_w_per_m_k": 0.948, "along_x_y_and_z_at_300_k_w_per_m_k": [0.794, 0.947, 1.1], "by_temperature_w_per_m_k": {"100 K": 0.428, "150 K": 0.627, "200 K": 0.768, "250 K": 0.871, "300 K": 0.948, "400 K": 1.05, "500 K": 1.12, "600 K": 1.16}}, "dielectric_response": {"method": "Perturbation theory in r²SCAN+rVV10 by our DFT code, on a shifted 2×2×2 mesh, with the ions' part from the harmonic modes at Γ. One soft mode can dominate that part in a cell.", "known_error": "These weren't themselves checked against measurements. In 356 oxide cells both constants were a median 2% above those of a method in VASP, whose static constant erred by about 25% against measured oxides. That one was 1.6 to 1.8 times too high for five of nine films with much La or Zr, and only 0.4 to 0.6 of the four highest measured constants, those of Nb₂O₅, SrTa₂O₆, LaLuO₃ and a bismuth borate.", "electronic_dielectric_constant": 2.64, "static_dielectric_constant": 5.19, "mean_born_charges_e": {"Mg": 1.96, "N": -1.99, "O": -1.72, "Si": 3.14}}, "run_times": ["r²SCAN+rVV10 relaxation, perturbation theory with a field and Allen–Feldman sums in our DFT code (100 atoms): 425 s on 16 vCPUs (AMD EPYC)."]}